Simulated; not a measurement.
{"formula": "CrTa2Se6", "space_group": "C2/m", "property": "one free layer's structure and bands, and the energy to peel it off the crystal", "method": {"name": "r²SCAN+rVV10", "program": "dft", "known_error": "Layers with moments or a Hubbard U are all but untested against measurement, and in our tests of r²SCAN+rVV10 on others its exfoliation energies lay within the wide scatter of measurements for three crystals and 35% under the one measurement for a fourth, and of gapless layers only graphene has been compared, whose work function it put 0.3 eV too low."}, "notes": ["The layer's values leave out spin–orbit coupling.", "The free layer keeps the order of spins that it has within the crystal, and no other was tried.", "r²SCAN can give a metal moments that the real one lacks, so the layer's may be false, and so may the bands that it has with them.", "The shortest contact between the crystal's layers is Se–Se.", "The layer was relaxed with about 14 Å of vacuum between its images, keeping its symmetry, and wasn't tested for distortions or unstable vibrations. Its cell is converged to about 0.3% by its stress, with any steps made between relaxations in fixed cells.", "The space group and the ground state are the bulk crystal's, as are the sizes of the errors in the later notes, though their warnings about the method hold for the layer too.", "The remaining notes are on the crystal's structure and ground state.", "Without a U, r²SCAN+rVV10 can turn an insulating sulfide or selenide with moments into a metal, as r²SCAN did GaV₄S₈ in our tests, though most such metals had no gap in HSE06 either.", "r²SCAN+rVV10 can give a metal moments that are too large, or that the real one lacks, and can choose the wrong order."], "caution": "Some of these results are doubtful; see the notes after them.", "values": {"exfoliation_energy_meV_per_Å2": 20.4, "exfoliation_energy_meV_per_atom": 73, "exfoliation_energy_from_a_better_stacking_meV_per_Å2": 21.7, "layer_band_gap_eV": 0.0, "layer_states_at_fermi_level_per_eV_per_atom": 0.26, "layer_work_function_eV": 4.98, "layer_magnetic_order": "ferromagnetic", "layer_net_moment_μB_per_formula_unit": 2.51, "layer_thickness_between_outermost_nuclei_Å": 3.14, "layer_strain_when_freed_percent": 0.0, "layer_spacing_in_the_crystal_Å": 6.35, "shortest_contact_between_layers_Å": 3.78}, "structure": {"free_layer": {"layer_group_in_its_standard_setting": "c2/m11", "cell": {"a": 3.521, "b": 9.301, "gamma": 100.91}, "columns": ["element", "x", "y", "height_Å", "moment_within_its_sphere_μB"], "atoms": [["Cr", 0.0, 0.0, 0.0, 2.7], ["Ta", 0.6604, 0.3208, -0.062, -0.08], ["Ta", 0.3396, 0.6792, 0.062, -0.08], ["Se", 0.2238, 0.4477, -1.57, 0.0], ["Se", 0.8913, 0.7826, -1.566, -0.02], ["Se", 0.5512, 0.1024, -1.562, -0.04], ["Se", 0.4488, 0.8976, 1.562, -0.04], ["Se", 0.1087, 0.2174, 1.566, -0.02], ["Se", 0.7762, 0.5523, 1.57, 0.0]], "relaxed_in": "r²SCAN+rVV10"}, "bulk_crystal": {"cell": {"a": 16.171, "b": 3.521, "c": 7.575, "beta": 108.74}, "sites": [["Cr", "2a", 0, 0, 0], ["Ta", "4i", 0.341, 0, 0.6736], ["Se", "4i", 0.1646, 0, 0.082], ["Se", "4i", 0.1677, 0, 0.5831], ["Se", "4i", 0.4962, 0, 0.2376]], "relaxed_in": "r²SCAN+rVV10", "starting_structure": "a calculated one from the Alexandria database"}}, "ground_state": {"method": "r²SCAN+rVV10", "program": "dft", "energy_above_hull_meV_per_atom": 10, "magnetic_order": "ferromagnetic", "kind_of_order_is_decided_in_this_method": false}, "notes_on_the_results": {"notes": ["By an estimate from runs of rigid layers, the crystal would gain 1.3 meV/Å² by sliding its layers to another stacking.", "The remaining notes are on the crystal's structure and ground state.", "The magnetic order is undecided, since the lowest states are too close to rank with confidence."]}, "run_times": {"this_property": ["r²SCAN+rVV10 single point, 10 runs (9 atoms, spin-polarised): from 22 s (96 k-points, cell with vacuum) to 80 s (1,056 k-points) on 16 vCPUs (AMD EPYC), summing to 10 min.", "r²SCAN+rVV10 relaxation in a fixed cell, 4 runs (9 atoms, 96 k-points, spin-polarised, cell with vacuum, 5 steps): 27 to 35 s each on 16 vCPUs (AMD EPYC), summing to 2.1 min.", "r²SCAN+rVV10 single point with band energies (9 atoms, 96 k-points, bands at 114 k-points, spin-polarised, cell with vacuum): 53 s on 16 vCPUs (Intel Xeon).", "Together these used 3.5 vCPU-hours."]}}